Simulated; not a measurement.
{"series": "Responses to fields and strains: HfO2 with n Ti on cation sites, in a cell of 32 formula units, as a (111) film at -2% strain", "what_changes": "the number n", "about": "These values are gathered from the members' own records, and the series may have further members that aren't given here. A pair of members is compared in the methods that have both. The methods disagree on it if two put it in opposite orders, each by more than any stated margin, and it's otherwise too close to tell if one is within that margin. Signs are counted likewise. A percentage is null where the mean size is within the margin. Agreement between methods doesn't show that they're right.", "quantities": [{"quantity": "the polar phase's static permittivity normal to the film", "methods_and_checks": ["DFT, for one domain at 0 K, from structures that the learned potential PET-MAD proposed. Each functional has its own relaxations. Against measurements, the static permittivity of stress-free cells in r²SCAN+rVV10 had errors of −31 to +145% (8 values) in HfO2 and its alloys and −11 to +27% (6 values) in ZrO2 and its alloys."], "members": [{"member": "n = 0 (Hf32O64)", "r²SCAN+rVV10": 21.3, "r²SCAN": 21.9, "PBEsol": 22.6, "LDA": 21.4}, {"member": "n = 2 (Hf30Ti2O64)", "r²SCAN+rVV10": 23.0, "r²SCAN": 23.8, "PBEsol": 24.5, "LDA": 23.0}, {"member": "n = 4 (Hf28Ti4O64)", "r²SCAN+rVV10": 24.8, "r²SCAN": 25.9, "PBEsol": 26.4, "LDA": 24.5}], "agreement": {"margin": 0.2, "all methods": {"on_each_member's_sign": {"agree": 3, "disagree": 0}, "on_each_pair's_order": {"agree": 3, "disagree": 0}}, "r²SCAN against r²SCAN+rVV10": {"on_each_member's_sign": {"agree": 3, "disagree": 0}, "on_each_pair's_order": {"agree": 3, "disagree": 0}, "mean_difference": 0.833, "mean_absolute_difference_as_percent_of_the_mean_size": 3.6, "mean_absolute_difference_in_changes_between_members_as_percent_of_their_mean_size": 14.3}, "PBEsol against r²SCAN+rVV10": {"on_each_member's_sign": {"agree": 3, "disagree": 0}, "on_each_pair's_order": {"agree": 3, "disagree": 0}, "mean_difference": 1.47, "mean_absolute_difference_as_percent_of_the_mean_size": 6.4, "mean_absolute_difference_in_changes_between_members_as_percent_of_their_mean_size": 8.6}, "LDA against r²SCAN+rVV10": {"on_each_member's_sign": {"agree": 3, "disagree": 0}, "on_each_pair's_order": {"agree": 3, "disagree": 0}, "mean_difference": -0.0667, "mean_absolute_difference_as_percent_of_the_mean_size": 0.6, "mean_absolute_difference_in_changes_between_members_as_percent_of_their_mean_size": 11.4}}}, {"quantity": "the polar phase's e33, in C/m²", "methods_and_checks": ["DFT, for one domain at 0 K, from structures that the learned potential PET-MAD proposed. Each functional has its own relaxations. Signs are for an axis along the polarisation, as counted from the fluorite structure. This quantity wasn't checked against measurements in HfO2 or ZrO2."], "members": [{"member": "n = 0 (Hf32O64)", "r²SCAN+rVV10": -1.75, "r²SCAN": -1.55, "PBEsol": -1.67, "LDA": -1.88}, {"member": "n = 2 (Hf30Ti2O64)", "r²SCAN+rVV10": -1.75, "r²SCAN": -1.57, "PBEsol": -1.66, "LDA": -1.87}, {"member": "n = 4 (Hf28Ti4O64)", "r²SCAN+rVV10": -1.77, "r²SCAN": -1.67, "PBEsol": -1.67, "LDA": -1.85}], "agreement": {"margin": 0.015, "all methods": {"on_each_member's_sign": {"agree": 3, "disagree": 0}, "on_each_pair's_order": {"agree": 0, "disagree": 2, "too_close_to_tell": 1}}, "r²SCAN against r²SCAN+rVV10": {"on_each_member's_sign": {"agree": 3, "disagree": 0}, "on_each_pair's_order": {"agree": 2, "disagree": 0, "too_close_to_tell": 1}, "mean_difference": 0.16, "mean_absolute_difference_as_percent_of_the_mean_size": 9.1, "mean_absolute_difference_in_changes_between_members_as_percent_of_their_mean_size": null}, "PBEsol against r²SCAN+rVV10": {"on_each_member's_sign": {"agree": 3, "disagree": 0}, "on_each_pair's_order": {"agree": 0, "disagree": 0, "too_close_to_tell": 3}, "mean_difference": 0.09, "mean_absolute_difference_as_percent_of_the_mean_size": 5.1, "mean_absolute_difference_in_changes_between_members_as_percent_of_their_mean_size": null}, "LDA against r²SCAN+rVV10": {"on_each_member's_sign": {"agree": 3, "disagree": 0}, "on_each_pair's_order": {"agree": 0, "disagree": 2, "too_close_to_tell": 1}, "mean_difference": -0.11, "mean_absolute_difference_as_percent_of_the_mean_size": 6.3, "mean_absolute_difference_in_changes_between_members_as_percent_of_their_mean_size": null}}}, {"quantity": "the polar phase's d33 with its plane clamped, in pm/V", "methods_and_checks": ["DFT, for one domain at 0 K, from structures that the learned potential PET-MAD proposed. Each functional has its own relaxations. Signs are for an axis along the polarisation, as counted from the fluorite structure. This quantity wasn't checked against measurements in HfO2 or ZrO2."], "members": [{"member": "n = 0 (Hf32O64)", "r²SCAN+rVV10": -2.49, "r²SCAN": -2.71, "PBEsol": -2.52, "LDA": -2.19}, {"member": "n = 2 (Hf30Ti2O64)", "r²SCAN+rVV10": -2.01, "r²SCAN": -2.26, "PBEsol": -1.94, "LDA": -1.68}, {"member": "n = 4 (Hf28Ti4O64)", "r²SCAN+rVV10": -2.44, "r²SCAN": -3.14, "PBEsol": -2.37, "LDA": -1.87}], "agreement": {"margin": 0.05, "all methods": {"on_each_member's_sign": {"agree": 3, "disagree": 0}, "on_each_pair's_order": {"agree": 2, "disagree": 1}}, "r²SCAN against r²SCAN+rVV10": {"on_each_member's_sign": {"agree": 3, "disagree": 0}, "on_each_pair's_order": {"agree": 2, "disagree": 0, "too_close_to_tell": 1}, "mean_difference": -0.39, "mean_absolute_difference_as_percent_of_the_mean_size": 16.9, "mean_absolute_difference_in_changes_between_members_as_percent_of_their_mean_size": 100.0}, "PBEsol against r²SCAN+rVV10": {"on_each_member's_sign": {"agree": 3, "disagree": 0}, "on_each_pair's_order": {"agree": 2, "disagree": 0, "too_close_to_tell": 1}, "mean_difference": 0.0367, "mean_absolute_difference_as_percent_of_the_mean_size": 2.4, "mean_absolute_difference_in_changes_between_members_as_percent_of_their_mean_size": 20.8}, "LDA against r²SCAN+rVV10": {"on_each_member's_sign": {"agree": 3, "disagree": 0}, "on_each_pair's_order": {"agree": 2, "disagree": 0, "too_close_to_tell": 1}, "mean_difference": 0.4, "mean_absolute_difference_as_percent_of_the_mean_size": 17.3, "mean_absolute_difference_in_changes_between_members_as_percent_of_their_mean_size": 56.2}}}, {"quantity": "the monoclinic phase's static permittivity normal to the film, with its long axis (when stress-free) at about 55° to the film's normal, its twofold axis at about 55° to the film's normal and the normal within its acute angle", "methods_and_checks": ["DFT, for one domain at 0 K, from structures that the learned potential PET-MAD proposed. Each functional has its own relaxations. Against measurements, the static permittivity of stress-free cells in r²SCAN+rVV10 had errors of −31 to +145% (8 values) in HfO2 and its alloys and −11 to +27% (6 values) in ZrO2 and its alloys."], "members": [{"member": "n = 0 (Hf32O64)", "note": "In every method the monoclinic cell lies 29 to 33% of the way from the pure phase to the tetragonal phase, so its permittivity can be far from an undistorted one's.", "r²SCAN+rVV10": 19.1, "r²SCAN": 19.5, "PBEsol": 19.9, "LDA": 19.1}, {"member": "n = 2 (Hf30Ti2O64)", "note": "In every method the monoclinic cell lies 28 to 32% of the way from the pure phase to the tetragonal phase, so its permittivity can be far from an undistorted one's.", "r²SCAN+rVV10": 19.9, "r²SCAN": 20.1, "PBEsol": 21.0, "LDA": 21.2}, {"member": "n = 4 (Hf28Ti4O64)", "note": "In every method the monoclinic cell lies 26 to 30% of the way from the pure phase to the tetragonal phase, so its permittivity can be far from an undistorted one's.", "r²SCAN+rVV10": 27.8, "r²SCAN": 25.9, "PBEsol": 24.1, "LDA": 22.8}], "agreement": {"margin": 0.2, "all methods": {"on_each_member's_sign": {"agree": 3, "disagree": 0}, "on_each_pair's_order": {"agree": 3, "disagree": 0}}, "r²SCAN against r²SCAN+rVV10": {"on_each_member's_sign": {"agree": 3, "disagree": 0}, "on_each_pair's_order": {"agree": 3, "disagree": 0}, "mean_difference": -0.433, "mean_absolute_difference_as_percent_of_the_mean_size": 3.7, "mean_absolute_difference_in_changes_between_members_as_percent_of_their_mean_size": 26.4}, "PBEsol against r²SCAN+rVV10": {"on_each_member's_sign": {"agree": 3, "disagree": 0}, "on_each_pair's_order": {"agree": 3, "disagree": 0}, "mean_difference": -0.6, "mean_absolute_difference_as_percent_of_the_mean_size": 8.4, "mean_absolute_difference_in_changes_between_members_as_percent_of_their_mean_size": 55.2}, "LDA against r²SCAN+rVV10": {"on_each_member's_sign": {"agree": 3, "disagree": 0}, "on_each_pair's_order": {"agree": 3, "disagree": 0}, "mean_difference": -1.23, "mean_absolute_difference_as_percent_of_the_mean_size": 9.4, "mean_absolute_difference_in_changes_between_members_as_percent_of_their_mean_size": 72.4}}}, {"quantity": "the tetragonal phase's static permittivity normal to the film, with its fourfold axis at about 55° to the film's normal", "methods_and_checks": ["DFT, for one domain at 0 K, from structures that the learned potential PET-MAD proposed. Each functional has its own relaxations. Against measurements, the static permittivity of stress-free cells in r²SCAN+rVV10 had errors of −31 to +145% (8 values) in HfO2 and its alloys and −11 to +27% (6 values) in ZrO2 and its alloys."], "members": [{"member": "n = 2 (Hf30Ti2O64)", "note": "In every method the tetragonal cell has distorted with the cell's own period, and only 0 to 3% of the Hf and Zr that could have eight bonds keep them. That can halve its permittivity.", "r²SCAN+rVV10": 17.6, "r²SCAN": 18.1, "PBEsol": 18.2, "LDA": 17.7}, {"member": "n = 4 (Hf28Ti4O64)", "note": "In every method the tetragonal cell has distorted with the cell's own period, and only 36 to 54% of the Hf and Zr that could have eight bonds keep them. That can halve its permittivity. The tetragonal phase's ions don't respond linearly to fields of ±1 MV/cm in r²SCAN+rVV10, so its linear values may hold only for much smaller ones. The tetragonal phase's atoms moved further after its cell was relaxed, which leaves a stress of 0.4 GPa in r²SCAN+rVV10.", "r²SCAN+rVV10": 27.8, "r²SCAN": 38.0, "PBEsol": 108.3, "LDA": 28.4}], "agreement": {"margin": 0.3, "all methods": {"on_each_member's_sign": {"agree": 2, "disagree": 0}, "on_each_pair's_order": {"agree": 1, "disagree": 0}}, "r²SCAN against r²SCAN+rVV10": {"on_each_member's_sign": {"agree": 2, "disagree": 0}, "on_each_pair's_order": {"agree": 1, "disagree": 0}, "mean_difference": 5.35, "mean_absolute_difference_as_percent_of_the_mean_size": 23.6, "mean_absolute_difference_in_changes_between_members_as_percent_of_their_mean_size": 95.1}, "PBEsol against r²SCAN+rVV10": {"on_each_member's_sign": {"agree": 2, "disagree": 0}, "on_each_pair's_order": {"agree": 1, "disagree": 0}, "mean_difference": 40.5, "mean_absolute_difference_as_percent_of_the_mean_size": 178.6, "mean_absolute_difference_in_changes_between_members_as_percent_of_their_mean_size": 783.3}, "LDA against r²SCAN+rVV10": {"on_each_member's_sign": {"agree": 2, "disagree": 0}, "on_each_pair's_order": {"agree": 1, "disagree": 0}, "mean_difference": 0.35, "mean_absolute_difference_as_percent_of_the_mean_size": 1.5, "mean_absolute_difference_in_changes_between_members_as_percent_of_their_mean_size": 4.9}}}]}